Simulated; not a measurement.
{"formula": "HgPbP14", "space_group": "Pnma", "property": "point defect", "of": {"defect": "interstitial H"}, "method": {"name": "DD-RSH-CAM supercell at one k-point, with the atoms held where r²SCAN left them after a search in PBEsol, and corrected for its size", "program": "VASP 6.6.1, with our DFT code for the band gap and the permittivities, and pydefect 0.10.1 for the correction"}, "notes": ["Charges from +1 to −1 were calculated, in a supercell of 64 atoms whose images lie 9.9 Å apart. There, at one mean-value k-point, away from Γ, VASP relaxed eleven defect structures with PBEsol, and then, with r²SCAN, the best at each charge that the defect held. A relaxation stops, often at its first step in the second functional, once it is predicted to gain under 4 meV more in the first or 8 meV in the second, and that gain is counted. One that runs out of steps may have up to 50 meV left. The size correction (after Kumagai and Oba) uses a static permittivity of 11.0 to 18.9 by axis.", "Only its likeliest places were calculated, so a lower one may have been missed. Only the nearest neighbours are listed, so longer bonds may be left out."], "caution": "The crystal's structure or ground state is in some doubt; see the notes after the results.", "values": {"host_band_gap_eV": 2.11, "stable_charges": [1, -1], "transition_levels": [{"charges": "+1/-1", "above_valence_band_eV": 1.47, "below_conduction_band_eV": 0.63}]}, "structure": {"cell": {"a": 13.229, "b": 9.874, "c": 11.041}, "sites": [["Hg", "4c", 0.1851, 0.25, -0.0004], ["Pb", "4c", 0.3256, 0.25, 0.5917], ["P", "4c", 0.0279, 0.25, 0.8395], ["P", "4c", 0.0887, 0.25, 0.3936], ["P", "4c", 0.3276, 0.25, 0.8464], ["P", "4c", 0.4502, 0.25, 0.2233], ["P", "8d", 0.0249, 0.5766, 0.8472], ["P", "8d", 0.0799, 0.5784, 0.4107], ["P", "8d", 0.0598, 0.0831, 0.7128], ["P", "8d", 0.1387, 0.0484, 0.1357], ["P", "8d", 0.1788, 0.0771, 0.326]], "relaxed_in": "r²SCAN", "starting_structure": "a measured one from the Crystallography Open Database"}, "ground_state": {"method": "r²SCAN", "program": "our DFT code", "energy_above_hull_meV_per_atom": 0, "magnetic_order": "none"}, "notes_on_the_results": {"notes": ["VASP then ran DD-RSH-CAM on three of the defect's structures and on the perfect cell, with the atoms held. Those are the states that were stable in r²SCAN or might become so, and the hybrid hasn't tested any other charge. The valence-band top is the perfect cell's highest level, moved by r²SCAN's step from its k-point to the true top, and the gap of 2.1 eV is DD-RSH-CAM's by our DFT code. These values leave out spin–orbit coupling, which narrows the ground state's gap by 0.03 eV. DD-RSH-CAM's share of exact exchange falls from 100% at short range to 10% at long range, which is the inverse of the crystal's electronic permittivity, and is half way between at 0.4 Å.", "As the Fermi level rises through the gap, the defect's charge goes from +1 to −1. (+1/−1) lies 1.47 eV above the valence-band top and 0.63 eV below the conduction-band bottom. It takes more than one electron at once (negative U), and there the charge 0 lies 0.30 eV higher.", "Counting from the valence-band top, the study from r²SCAN's energies, in HSE06's gap of 2.0 eV, has (+1/−1) at 1.43 eV. That puts (+1/−1) 0.61 eV below HSE06's conduction-band bottom.", "At a charge of +1, it has 1 P at 1.42 Å. At a charge of −1, it has 1 P at 1.47 Å.", "The remaining notes are on the crystal's structure and ground state.", "The crystal's relaxation moved far from the starting structure.", "Its volume ends 6% larger than in the measured structure from which it began, which is beyond the usual error.", "Spin–orbit coupling narrows the gap in r²SCAN little, if at all. In our tests on such compounds of Pb, Bi or Po, that gap was typically 20 to 30% narrower than HSE06's, which may itself be too wide."], "on_the_method": {"known_error": "This sort of defect wasn't checked systematically, but donors' levels deeper than 0.1 eV were 0.4 eV from measured ones on average, and anion vacancies' 0.2 eV."}}, "run_times": {"this_property": ["Our DFT code, r²SCAN DFPT permittivity and Born charges with their ground state (64 atoms, 18 k-points, further k-points of its own for the field's response): 6.1 min on 16 vCPUs (AMD EPYC).", "Our DFT code, RPA@r²SCAN dielectric matrix at one q-point with its ground state (64 atoms, 1 k-point, 6,016 empty bands, 100 eV screening cutoff): 11 min on 16 vCPUs (AMD EPYC).", "Our DFT code, DD-RSH-CAM single point (64 atoms, 4 k-points): 6.2 min on 32 vCPUs (AMD EPYC).", "Our DFT code, DD-RSH-CAM's screened stand-in single point with band energies (64 atoms, 4 k-points, bands at 2 k-points): 11 min on 32 vCPUs (AMD EPYC).", "Our DFT code, r²SCAN single point (64 atoms, 8 k-points): 16 s on 16 vCPUs (AMD EPYC).", "Our DFT code, HSE06 single point with band energies (64 atoms, 4 k-points, bands at 2 k-points): 8.0 min on 32 vCPUs (AMD EPYC).", "Our DFT code, r²SCAN single point with band energies (64 atoms, 3×3×3 k-mesh, bands at 4 k-points): 22 s on 16 vCPUs (AMD EPYC).", "Our DFT code, r²SCAN DFPT Γ-point phonons, permittivity and Born charges with their ground state (64 atoms, 18 k-points, further k-points of its own for the field's response): 14 min on 16 vCPUs (AMD EPYC).", "pydefect, finite-size charge corrections, 13 runs: 2 to 4 s each on 4 vCPUs (AMD EPYC), summing to 30 s.", "Its runs, timed or not, include those on the perfect crystal, and the semilocal search for the defect's structures."]}}